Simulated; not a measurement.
{"film": "amorphous LaAlO₃", "guest": "K", "charge": "+1", "method": "Plane-wave PAW DFT in our DFT code, at Γ, in fixed periodic cells with one added atom of the guest. Many starts were proposed by a learned potential, and r²SCAN found every structure here, with a cutoff of 330 eV, coarse grids and a held total spin. Energies are single points at those structures, with a free spin and the program's search for lower electronic states, in r²SCAN, r²SCAN+rVV10 and PBEsol at 570 eV, and in HSE06 and DD-PBE0 at 510 eV. (The cutoffs are smooth, and the program's warnings quote their upper ends, 10% higher.) Another method may prefer another site, spin or path than r²SCAN's. DD-PBE0 is PBE0 with 1/ε∞ of exact exchange, here 0.29. A full shell with a wide gap was tested for a magnetic state only in r²SCAN. There is no spin–orbit coupling, and no thermal or zero-point term. A cell's highest filled and lowest empty Kohn–Sham levels are given where they lie at the guest, shifted for its images, which can put them outside the gap.", "cells": "The film is modelled by 6 periodic cells, with no surface, which were chosen from 8 for a low energy and a wide gap. First the learned potential PET-MAD-S 1.6 quenched them from the melt at a median rate of about 60 K/ps, with springs to keep hot anions from pairing. r²SCAN, in an earlier build of our DFT code, then aged each by keeping whichever of over 100 local disturbances lowered it, and r²SCAN+rVV10 relaxed it to zero stress. This record uses 2 of them.", "check_against_measurements": "This film and charge haven't been checked. In the method's main check, which it missed, singly charged ions' barriers in SiO₂ and As₂Se₃ were about a quarter too low. Six looser comparisons were from 56% too low to 31% too high, and four disputed or doubtful measurements were missed by factors of 2 to 9.", "known_errors": "Cells' barriers scatter by a median 21% of their mean. A missed chain leaves a barrier too high, and a missed site too low. Searched twice as hard from another seed, 11 barriers under 2.8 eV moved by a mean of 7% (37% at worst). Higher ones are usually too high: 11 moved by a mean of 12% (39% at worst), mostly downwards. The RPA, at r²SCAN's structures, differed from 113 full shells' barriers by a mean of 4%, and VASP's r²SCAN from 14 barriers by 1%. In cells four times as large, 9 barriers at charge +1 moved by a mean of 1.4%, and 3 other saddles weren't found again. Real films have rarer and deeper traps, and other defects, than a few small cells do.", "film_alone": {"atoms_in_a_cell": {"Al": 21, "La": 21, "O": 63}, "density_g_per_cm3": 4.99, "r²SCAN_permittivity_at_Γ_as_a_median_of_three_cells": {"static": 16.14, "optical": 3.48}, "gap_at_Γ_eV": {"r²SCAN": 4.15, "r²SCAN+rVV10": 4.06, "PBEsol": 3.61, "HSE06": 5.2, "DD-PBE0": 6.3}}, "definitions": "A cell's barrier is the highest top on the lowest chain of hops found that takes the guest from its lowest site to a site at least 10 Å away, and counts from the lowest site. The search, in r²SCAN, pulled the guest from the low sites in many directions, ran elastic bands between some of them, converged the saddles that mattered, and relaxed to both sides of each. The other methods were run only at the first site and r²SCAN's one or two highest tops, so they can miss their own highest. It's that atom's own barrier, with no field and no other defect. The charge is the whole cell's, and the barrier has no correction for its images. The film's strain energy is that of its atoms as they stand, with the guest taken away, over the untouched film. Its lasting change compares the last site with the first, each emptied and relaxed. Two of the film's atoms count as bonded up to 0.33 Å over their covalent radii's sum, unless both are Si, Ge, B or P and they share two or more N, O or C neighbours. A bond is listed as broken or made only if their distance also changes by over 0.5 Å, and a metal's contacts with metals, Si or Ge aren't listed.", "this_charge's_mean_energy_over_the_stablest_at_mid-gap_eV": {"r²SCAN": 0.0, "HSE06": 0.0}, "mean_barrier_eV": {"r²SCAN": 2.88, "r²SCAN+rVV10": 2.87, "PBEsol": 2.66, "HSE06": 2.91, "DD-PBE0": 2.92}, "methods_spread_percent_of_r²SCAN's": 9, "methods_agree_on_the_cells'_order": true, "rates": {"about": "log₁₀ of the rate a second of such a move, from each method's mean barrier, with an assumed prefactor of 10¹³ a second, no field, and the film and the charge unchanged. An error of 0.2 eV is 1.5 powers of ten at 400 °C.", "100 °C": {"r²SCAN": -25.9, "r²SCAN+rVV10": -25.8, "PBEsol": -22.9, "HSE06": -26.3, "DD-PBE0": -26.4, "r²SCAN's_slowest_and_fastest_cells": [-27.4, -24.5]}, "400 °C": {"r²SCAN": -8.6, "r²SCAN+rVV10": -8.5, "PBEsol": -6.9, "HSE06": -8.8, "DD-PBE0": -8.9, "r²SCAN's_slowest_and_fastest_cells": [-9.4, -7.8]}}, "by_cell": {"cell 1": {"search": "4 paths that a learned potential proposed, 143 pulls and 16 bands met 59 sites and 21 converged saddles, in 8,069 force calls, of which the last 4,629 gained little or nothing.", "barrier_eV": {"r²SCAN": 2.99, "r²SCAN+rVV10": 2.99, "PBEsol": 2.7, "HSE06": 2.95, "DD-PBE0": 2.96, "RPA on r²SCAN's orbitals, at Γ only, with a screening cutoff of 400 eV": 3.07}, "r²SCAN": {"lowest_site": {"film's_bonds_changed": {"broken": {"La–O": 2}, "made": {"La–O": 2}}, "neighbours_Å": "O 2.53, O 2.56, O 2.57, O 2.61, O 2.73, O 2.93, La 3.17", "guest's_Bader_charge_e": 0.8, "cell's_moment_μB": 0, "film's_strain_energy_eV": 0.78, "atoms_within_3.6_Å_of_the_guest_xyz": "O 1.39 0.92 -1.90; O 0.70 1.12 2.19; O -1.69 1.87 0.48; O 0.40 -2.58 0.07; O -2.38 -1.31 -0.30; O -1.31 0.35 -2.60; Al -0.07 1.62 -2.60; Al -2.11 -1.06 -2.01; La 2.61 -1.67 0.66; La -2.72 0.19 1.69; O 3.15 0.71 0.80; Al 0.46 -0.19 3.34; Al 2.36 1.75 1.97; O -1.12 -0.98 3.21"}, "highest_top": {"distance_from_the_lowest_site_Å": 3.6, "film's_bonds_changed_since_then": {"broken": {"Al–O": 1, "La–O": 5}, "made": {"Al–O": 1, "La–O": 6}}, "neighbours_Å": "O 2.42, O 2.48, O 2.51, O 2.64, Al 2.69, O 2.91, La 3.04, La 3.17", "guest's_Bader_charge_e": 0.77, "cell's_moment_μB": 0, "highest_filled_level": {"over_the_film's_valence_edge_eV": -0.2, "share_on_the_guest": 0.02}, "film's_strain_energy_eV": 3.15, "atoms_within_3.6_Å_of_the_guest_xyz": "O -1.16 -2.08 0.46; O 0.54 2.16 1.09; O 1.61 1.37 -1.35; O -2.59 0.40 -0.26; Al -2.39 -0.86 0.91; Al 0.72 2.65 -0.54; O 1.96 -1.71 -1.30; O -1.77 -0.17 2.39; La 3.04 -0.06 0.15; La -0.21 -2.27 -2.20; O 2.19 -1.77 1.83; O -0.59 2.94 -1.70"}, "hops": [{"top_eV": 1.41, "neighbours_at_the_top_Å": "O 2.47, O 2.51, O 2.62, O 2.69, O 2.76, O 2.96, La 3.11, O 3.13", "next_site_eV": 1.23, "neighbours_there_Å": "O 2.50, O 2.50, O 2.62, O 2.69, O 2.77, O 2.97, O 3.13, La 3.14", "guest_moves_Å": 0.1, "film's_largest_move_Å": 1.0, "lesser_sites_passed": 1}, {"top_eV": 2.99, "neighbours_at_the_top_Å": "O 2.42, O 2.48, O 2.51, O 2.64, Al 2.69, O 2.91, La 3.04, La 3.17", "next_site_eV": 1.86, "neighbours_there_Å": "O 2.50, O 2.55, O 2.60, O 2.61, O 2.63, O 2.78, La 2.98, La 3.06", "guest_moves_Å": 5.0, "film's_largest_move_Å": 1.4, "lesser_sites_passed": 5}, {"top_eV": 2.61, "neighbours_at_the_top_Å": "O 2.46, O 2.48, O 2.50, O 2.56, O 2.59, O 2.89, La 2.96, La 3.03, La 3.21", "next_site_eV": 1.9, "neighbours_there_Å": "O 2.44, O 2.44, O 2.48, O 2.54, O 2.64, La 2.94, O 3.00, La 3.01", "guest_moves_Å": 0.4, "film's_largest_move_Å": 1.1, "lesser_sites_passed": 1}, {"top_eV": 2.55, "neighbours_at_the_top_Å": "O 2.34, O 2.49, O 2.54, Al 2.71, La 2.77, O 2.81, O 2.90", "next_site_eV": 0.42, "neighbours_there_Å": "O 2.38, O 2.50, O 2.63, O 2.65, O 2.81, O 2.82, La 3.10, O 3.11", "guest_moves_Å": 5.6, "film's_largest_move_Å": 0.9, "lesser_sites_passed": 1}, {"top_eV": 2.85, "neighbours_at_the_top_Å": "O 2.37, O 2.42, O 2.45, O 2.53, La 2.69, La 2.83, O 2.90, O 2.92, Al 3.12", "next_site_eV": 2.55, "neighbours_there_Å": "O 2.39, O 2.55, O 2.57, Al 2.60, O 2.61, O 2.64, O 2.68, Al 2.68, O 2.79, La 2.80, La 2.85, O 2.89", "guest_moves_Å": 3.0, "film's_largest_move_Å": 0.3}], "film's_bonds_changed_at_the_end": {"broken": {"La–O": 2}, "made": {"La–O": 4}}, "lasting_change_in_the_film_eV": 0.0}}, "cell 2": {"search": "4 paths that a learned potential proposed, 137 pulls and 13 bands met 51 sites and 14 converged saddles, in 7,098 force calls, of which the last 3,640 gained little or nothing.", "barrier_eV": {"r²SCAN": 2.78, "r²SCAN+rVV10": 2.75, "PBEsol": 2.62, "HSE06": 2.87, "DD-PBE0": 2.88}, "r²SCAN": {"lowest_site": {"film's_bonds_changed": {"broken": {"La–O": 7}, "made": {"La–O": 8}}, "neighbours_Å": "O 2.66, O 2.69, O 2.77, O 2.79, O 3.05", "guest's_Bader_charge_e": 0.85, "cell's_moment_μB": 0, "film's_strain_energy_eV": 1.59, "atoms_within_3.6_Å_of_the_guest_xyz": "O 0.05 -2.06 1.68; O -2.10 1.56 -0.62; O 2.11 -0.25 -1.78; O 2.38 -0.22 1.44; O -1.62 1.06 2.35; Al 1.68 -1.68 2.13; La -0.62 3.20 -0.74; O -2.91 -1.41 0.91; O 1.01 3.13 1.12"}, "highest_top": {"distance_from_the_lowest_site_Å": 4.3, "film's_bonds_changed_since_then": {"broken": {"La–O": 9}, "made": {"La–O": 10}}, "neighbours_Å": "O 2.42, O 2.60, O 2.67, O 2.81, O 2.84, La 2.85", "guest's_Bader_charge_e": 0.81, "cell's_moment_μB": 0, "film's_strain_energy_eV": 2.92, "atoms_within_3.6_Å_of_the_guest_xyz": "O 1.25 1.18 1.71; O -0.22 0.70 -2.49; O -0.13 -2.40 -1.16; O -2.30 -1.11 1.17; O 1.99 1.71 -1.09; La -2.23 -1.34 -1.16; Al 2.54 1.35 0.53; Al 0.12 2.45 2.03; O 3.13 -0.31 0.68; Al 0.77 2.13 -2.34; O -1.57 2.44 1.67; O 1.85 -2.86 0.78; La 1.49 -0.94 3.02"}, "hops": [{"top_eV": 2.78, "neighbours_at_the_top_Å": "O 2.42, O 2.60, O 2.67, O 2.81, O 2.84, La 2.85", "next_site_eV": 1.17, "neighbours_there_Å": "O 2.40, O 2.55, O 2.70, O 2.73, O 2.87, O 3.02, O 3.09, La 3.10", "guest_moves_Å": 6.0, "film's_largest_move_Å": 2.6, "lesser_sites_passed": 3}, {"top_eV": 1.37, "neighbours_at_the_top_Å": "O 2.42, O 2.49, O 2.51, O 3.29", "next_site_eV": 0.7, "neighbours_there_Å": "O 2.37, O 2.57, O 2.59, O 2.73, O 2.83, O 2.85, La 3.23, La 3.23", "guest_moves_Å": 3.3, "film's_largest_move_Å": 1.2, "lesser_sites_passed": 2}, {"top_eV": 2.4, "top_is": "a site with next to no barrier beside it", "neighbours_at_the_top_Å": "O 2.37, O 2.40, Al 2.55, O 2.55, O 2.60, O 2.61, O 2.70, O 2.71, O 2.92, La 2.93, La 3.16", "next_site_eV": 2.4, "neighbours_there_Å": "O 2.37, O 2.40, Al 2.55, O 2.55, O 2.60, O 2.61, O 2.70, O 2.71, O 2.92, La 2.93, La 3.16", "guest_moves_Å": 3.3, "film's_largest_move_Å": 1.4, "lesser_sites_passed": 1}], "film's_bonds_changed_at_the_end": {"broken": {"La–O": 6}, "made": {"La–O": 7}}, "lasting_change_in_the_film_eV": -0.73}}}, "run_times": ["further relaxations at one charge, in r²SCAN at the searches' cutoff, in our DFT code, 2 runs (106 atoms): 1,394 to 1,582 s each on 8 vCPUs (AMD EPYC).", "a stretch of the search for hops, in r²SCAN at the searches' cutoff, in our DFT code (106 atoms): 5,358 s on 8 vCPUs (AMD EPYC).", "searches for saddles and their ends with a learned potential, and not DFT, 4 runs (106 atoms): 139 to 683 s each on one shared H100.", "saddles from proposed paths, in r²SCAN at the searches' cutoff, in our DFT code, 2 runs (106 atoms): 2,428 to 2,924 s each on 8 vCPUs (Intel Xeon).", "a stretch of the search for hops, in r²SCAN at the searches' cutoff, in our DFT code, 5 runs (106 atoms): 4 to 7,629 s each on 16 vCPUs (AMD EPYC, AMD EPYC 9755, Intel Xeon).", "single points in r²SCAN, with the search for lower states, in our DFT code, 7 runs (105 to 106 atoms): 125 to 537 s each on 8 vCPUs (AMD EPYC, AMD EPYC 9755, Intel Xeon).", "single points in r²SCAN, then r²SCAN+rVV10, then PBEsol, with the search for lower states, in our DFT code, 5 runs (106 atoms): 121 to 311 s each on 8 vCPUs (AMD EPYC, AMD EPYC 9755, Intel Xeon).", "single points in HSE06, then DD-PBE0, with the search for lower states, in our DFT code, 5 runs (106 atoms): 16 to 21 s each on one H100.", "relaxations of the film with the guest taken out, in r²SCAN at the searches' cutoff, in our DFT code, 2 runs (105 atoms): 889 to 1,504 s each on 4 vCPUs (Intel Xeon).", "single point with r²SCAN, then the RPA, in our DFT code, 3 runs (106 atoms): 45 to 48 s each on one H100."]}